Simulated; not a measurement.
{"property": "binding of a point defect to a dislocation", "host": "Ge", "host_structure": "diamond-cubic", "dislocation": "30° Shockley partial", "burgers_vector": "1/6⟨112⟩, 2.32 Å long", "line": "⟨110⟩", "glide_plane": "{111}", "form": "glide set, with its core atoms paired along the line", "defect": "interstitial Ti", "series": ["Interstitials at the 30° Shockley partial in Ge, by defect", "Interstitial Ti at the dislocations of Ge, by dislocation", "Interstitial Ti at the 30° Shockley partial in diamond-cubic elements, by host"], "definition": "The defect's energy in the perfect crystal less that at its best place found at the core, each over the same cell without it, so that a positive value means attraction. The defect is defined by the atoms added and removed, and may take any shape. The main value has the Fermi level at the middle of each method's own gap, and on each side the charge that HSE06 makes stable there, among those found. The cores' own bands keep their filling.", "cell": "A periodic cell of 576 atoms, 16.1 Å long along the line, has two straight dislocations of opposite sign, joined by a ribbon of intrinsic stacking fault. Each lies 19 Å from the nearest other, and the cell was strained to cancel its mean stress, except along the line. One dislocation takes the defect.", "method": "Plane-wave PAW DFT in our DFT code, at 0 K, with no vibrations or spin–orbit coupling. Every run has a cutoff of 330 eV (the middle of its fade, and below the program's default for many elements), with our DFT code's larger frozen core for Ge, and Gaussian smearing of 0.01 eV. r²SCAN relaxed the structures, at its own lattice. The values in HSE06 and a dielectric-dependent r²SCAN hybrid (5.6% exact exchange, which is 1/ε∞ in r²SCAN) are single points on those. Each supercell's energy follows our DFT code's search for lower electronic states, magnetic ones included. The reference is a perfect supercell of 576 atoms with the same length along the line. Forces are under 0.02 eV/Å, at the k-point (¼, ¼, ¼). Charged cells have Kumagai and Oba's correction, with r²SCAN's static permittivity (a mean of 17.7), and the two cells are aligned by the potential at the atoms farthest from the cores. A charge counts only where our own test finds its carriers bound to the defect, and not spread through the cell or along a core. A carrier that only a hybrid's own relaxation would trap is missed.", "search": "At the core the learned potential PET-MAD made 96 relaxations, from unlike hollows and other places and from random leaps. At each charge of the main search another learned potential relaxed 76 starts. In 168 more in all, the interstitial had changed places with a near atom. DFT relaxed 28 structures: the lowest of those, and at other charges its own lowest, and some for their likeness to the crystal's best. The perfect crystal was searched likewise, with 3 in DFT.", "known_errors": "This kind of calculation missed its small check against measurements. In Si, r²SCAN binds neutral O 44% and neutral B 90% more strongly than measured, and neutral Au 53% more weakly, though measurements average over sites. A weaker check of sites, mostly against images of nitride alloys, passed with 9 of 10: in eight cases in GaN, AlN and diamond (four from one experiment) r²SCAN puts the solute on the observed side of the core, as its size alone would, and in GaN it picks the dislocation that gathers more Al, but not the one that gathers more Mg. Binding energies in other hosts, and the charge levels, are unchecked. In 15 repeats, a cell with 1.8 times the atoms changed r²SCAN's binding by 0.025 eV (3%) on average, and by up to 0.08 eV (20%) for a charged dopant in GaAs. In 5, a longer line changed it by 0.016 eV (1%) on average. In 29 random cases, two searches from different seeds, one twice as wide and neither with exchanges of atoms, gave main values within 0.05 eV in 25. For a vacancy and an interstitial in SiC they differed by 0.6 and 0.7 eV (19 and 66%). In 6 cases the energy at some charge differed by over 0.1 eV, so the other charges and the levels are less sure. On 67 bindings in 14 semiconductors, r²SCAN in VASP differed by 0.024 eV (2%) on average, and at most by 0.18 eV (43%), for Cu in InP. That leaves out five in which VASP ended in another spin state, and those in which it gave no value. In 58 tests of r²SCAN, PBEsol and RPBE on small cells, these settings gave forces within 0.5% of those at 600 eV with the default cores.", "doubts": ["Some of these results are doubtful; see the notes after them."], "charge": {"at_the_core": 0, "in_the_perfect_crystal": 1}, "binding_energy_eV": {"r²SCAN": 0.25, "HSE06": 0.2, "dielectric-dependent r²SCAN hybrid": 0.22}, "agreement": "All find attraction. They span 0.05 eV, or 22% of their mean size.", "by_charge": {"+2": {"r²SCAN at the core": "10 Ge at 2.55–3.04 Å, 2.0 μB, and metastable, as freeing carriers to a band gains 0.12 eV", "r²SCAN in the perfect crystal": "10 Ge at 2.57–2.95 Å, 2.0 μB"}, "+1": {"r²SCAN at the core": "8 Ge at 2.48–3.05 Å, 1.0 μB", "r²SCAN in the perfect crystal": "10 Ge at 2.57–2.90 Å, 3.0 μB", "binding_eV": {"r²SCAN": 0.33, "HSE06": 0.19}}, "0": {"r²SCAN at the core": "8 Ge at 2.47–3.08 Å, 2.0 μB", "r²SCAN in the perfect crystal": "leaves electrons in a band"}, "−2": {"r²SCAN at the core": "leaves electrons in a band", "r²SCAN in the perfect crystal": "not calculated"}}, "charge_levels": {"about": "Transitions between the charges that count, in eV above the perfect crystal's valence edge, so with no shallow, hydrogen-like ones. HSE06 has only the charges that r²SCAN makes stable in or near its gap, at the core or in the crystal. The core's are given only within the window in which the clean core stays neutral, as judged by the clean array's bands and by opening a bond to trap two carriers.", "r²SCAN": {"crystal's_gap": 0.34, "in_the_perfect_crystal": "none found", "window": [0.09, 0.23], "at_the_core": "none found", "binding_eV_with_the_Fermi_level_at_the_window's_ends": [0.33, 0.33]}, "HSE06": {"crystal's_gap": 0.77, "in_the_perfect_crystal": {"+2/+1": 0.18}, "window": [0.11, 0.61], "at_the_core": {"+2/+1": 0.19, "+1/0": 0.37}, "binding_eV_with_the_Fermi_level_at_the_window's_ends": [0.2, 0.42]}}, "by_place": {"about": "r²SCAN's binding at each unlike place that it relaxed, with the charge +1 there and in the perfect crystal.", "columns": ["x from the core's middle (Å)", "y", "the clean site's volume (% over the crystal's)", "nearest atoms", "binding (eV)"], "rows": [[-0.8, 1.5, 0.7, "8 Ge at 2.48–3.05 Å, with 1 μB, for 3 in the crystal", 0.33], [0.4, -1.8, 4.7, "7 Ge at 2.49–3.09 Å, with 1 μB, for 3 in the crystal", 0.21], [0.6, -1.5, 3.9, "7 Ge at 2.42–3.02 Å, with 1 μB, for 3 in the crystal", 0.21], [0.5, -1.6, 4.6, "8 Ge at 2.54–2.97 Å", 0.2], [0.4, -1.7, 4.9, "8 Ge at 2.54–3.03 Å", 0.2], [-3.1, -1.7, 2.5, "10 Ge at 2.51–3.10 Å", 0.18], [0.7, -4.1, 3.6, "10 Ge at 2.50–3.03 Å", 0.15], [1.3, 5.0, -2.3, "10 Ge at 2.52–2.91 Å", 0.07], [0.1, 5.7, -1.8, "10 Ge at 2.56–2.93 Å", -0.01]]}, "structures_in_r²SCAN": {"about": "Of the main states. Atoms are given in Å from the guest, with z along the line, and at the core y normal to {111}. The crystal's nearest neighbours are 2.46 Å apart. An interstitial's clean site is the six nearest atoms of the clean cell. A Löwdin charge depends on its basis, and suits only a comparison of the two places.", "clean_core": {"period_ang": 8.03, "in_8.03_ang_of_line": {"rings_of_3_4_5_or_7_atoms": {"5": 3}, "atoms_without_their_four_usual_neighbours": {}}, "shortest_and_longest_bonds_ang": {"Ge–Ge": [2.41, 2.57]}, "least_and_greatest_bond_angle_deg": [90, 126]}, "at_the_core": {"ang_from_the_core's_middle": 1.7, "side": "the extra half-plane's (compressed)", "clean_site's_Voronoi_volume_percent_over_the_crystal's": 0.7, "electron's_potential_energy_at_the_clean_site_over_the_far_atoms'_eV": 0.09, "nearest_atoms": "8 Ge at 2.47–3.08 Å", "host_atoms_that_moved_over_0.3_bonds": 1, "Lowdin_charge_e": 0.72, "moment_added_to_the_cell_muB": 2.0, "guest's_Hirshfeld_moment_muB": 1.21, "atoms": ["Ti 0.00 0.00 0.00", "Ge 1.05 -0.69 -2.13", "Ge -2.48 -0.78 -0.11", "Ge -0.25 2.64 -0.37", "Ge 0.93 1.87 1.73", "Ge 0.96 -0.51 2.53", "Ge -1.22 -1.57 1.99", "Ge -1.24 -1.59 -2.15", "Ge -2.54 1.73 -0.22", "Ge 0.90 1.75 -2.43", "Ge 2.68 -1.45 0.94", "Ge 4.16 -0.74 -0.90", "Ge 3.21 2.63 1.39"]}, "in_the_perfect_crystal": {"nearest_atoms": "10 Ge at 2.57–2.90 Å", "host_atoms_that_moved_over_0.3_bonds": 0, "Lowdin_charge_e": 0.62, "moment_added_to_the_cell_muB": 3.0, "guest's_Hirshfeld_moment_muB": 1.62, "charge_correction_eV": 0.04, "atoms": ["Ti 0.00 0.00 0.00", "Ge 1.21 -0.86 -2.10", "Ge 1.21 -0.86 2.10", "Ge 0.00 2.57 0.00", "Ge -2.43 -0.86 0.00", "Ge 1.18 1.67 -2.05", "Ge 1.18 1.67 2.05", "Ge -2.37 1.67 0.00", "Ge 2.36 -1.68 0.00", "Ge -1.18 -1.68 -2.05", "Ge -1.18 -1.68 2.05"]}}, "notes_on_the_results": {"doubts": ["Our DFT code warned of gap_may_close in HSE06 and the dielectric-dependent r²SCAN hybrid."]}, "run_times": ["r²SCAN relaxation of the host alone in the dipole's cell, with a search for lower electronic states, in our DFT code (576 atoms): 397 s on 32 vCPUs (AMD EPYC).", "a search of a defect's sites and shapes, with the learned potential PET-MAD, 2 runs (576 atoms): 280 to 469 s each on 16 vCPUs (AMD EPYC).", "r²SCAN relaxation of the defect in the dipole's cell, with a search for lower electronic states, in our DFT code, 28 runs (577 atoms): 51 to 94 s each on one H100.", "relaxations with a learned potential, and not DFT, 12 runs (577 atoms): 2 to 18 s each on one shared H100.", "r²SCAN relaxation of the host after the guest has left, in the dipole's cell, with a search for lower electronic states, in our DFT code, 2 runs (576 atoms): 36 to 40 s each on one H100.", "HSE06 single point of the defect in the dipole's cell, with a search for lower electronic states, in our DFT code, 3 runs (577 atoms): 89 to 130 s each on one H100.", "HSE06 single point of the host alone in the dipole's cell, with a search for lower electronic states, in our DFT code (576 atoms): 48 s on one H200.", "r²SCAN relaxation of carriers that the clean core traps, in the dipole's cell, with a search for lower electronic states, in our DFT code, 2 runs (576 atoms): 408 to 462 s each on 32 vCPUs (AMD EPYC).", "dielectric-dependent r²SCAN hybrid single point of the defect in the dipole's cell, with a search for lower electronic states, in our DFT code (577 atoms): 94 s on one H100.", "dielectric-dependent r²SCAN hybrid single point of the host alone in the dipole's cell, with a search for lower electronic states, in our DFT code (576 atoms): 66 s on one H200.", "r²SCAN relaxation of the host alone in the perfect supercell, with a search for lower electronic states, in our DFT code (576 atoms): 359 s on 32 vCPUs (AMD EPYC).", "r²SCAN relaxation of the defect in the perfect supercell, with a search for lower electronic states, in our DFT code, 3 runs (577 atoms): 46 to 90 s each on one H100.", "HSE06 single point of the defect in the perfect supercell, with a search for lower electronic states, in our DFT code, 2 runs (577 atoms): 62 to 258 s each on one H100.", "HSE06 single point of the host alone in the perfect supercell, with a search for lower electronic states, in our DFT code (576 atoms): 46 s on one H200.", "dielectric-dependent r²SCAN hybrid single point of the defect in the perfect supercell, with a search for lower electronic states, in our DFT code (577 atoms): 71 s on one H100.", "dielectric-dependent r²SCAN hybrid single point of the host alone in the perfect supercell, with a search for lower electronic states, in our DFT code (576 atoms): 62 s on one H200."]}